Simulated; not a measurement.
{"formula": "HfZr3Bi2P2", "space_group": "P3m1", "property": "orbital make-up of the electronic states", "method": {"name": "r²SCAN, with Löwdin's projections of the states", "program": "our DFT code", "known_error": "In our tests on 61 crystals, our DFT code and VASP agreed within 0.05 eV on a centre and 1 point on a share nine times in ten, but another choice of orbitals often changes a share by 10 to 60% of itself, and typically moves a centre by 0.1 eV, or by 0.3 for an early metal's d and 0.7 for a metal's p."}, "notes": ["Our DFT code projects the states on free atoms' orbitals, made orthogonal by Löwdin's method, and our own script averages over energy, so counts and shares are approximate.", "A shell's centre is the mean energy of the middle 80% of its filled states, over all its element's atoms, and its marks are the means around their 10% and 90% points. Its count includes its share of the bonds, so a formally empty shell has one too.", "Energies are from the Fermi level, and states are counted down to −17 eV. A shell may have gaps between its marks, so its centre is a mean and needn't be a level. Weight in a distant band can pull a mark far out, and the centre too.", "Densities of states are of both spins, and are converged to about 5%, except beside narrow peaks and in dips. Those at the Fermi level are averaged over about 0.1 eV, so beside a steep edge they take in its tail.", "The rest of the states lies in shells that aren't named, such as most elements' outer s, or in no orbital, as between the atoms. Most metals' empty p shells aren't projected on, so their neighbours' counts and shares take in part of that weight.", "These states are calculated without spin–orbit coupling, which would split Bi 6p and Hf 5d."], "values": {"filled_shells": {"Hf 5d": {"electrons_per_atom": 3.2, "centre_eV": -2.81, "lower_mark_eV": null, "upper_mark_eV": -0.5}, "Zr 4d": {"electrons_per_atom": 3.2, "centre_eV": -2.55, "lower_mark_eV": null, "upper_mark_eV": -0.4}, "Bi 6s": {"electrons_per_atom": 1.6, "centre_eV": -11.13, "lower_mark_eV": -12.0, "upper_mark_eV": -9.5}, "Bi 6p": {"electrons_per_atom": 3.6, "centre_eV": -2.72, "lower_mark_eV": -4.8, "upper_mark_eV": -0.9}, "P 3p": {"electrons_per_atom": 3.7, "centre_eV": -4.16, "lower_mark_eV": -5.5, "upper_mark_eV": -2.8}}, "states_at_the_fermi_level_per_eV_per_atom": 0.25, "mean_states_per_eV_per_atom_in_ranges_from_the_fermi_level": {"−1.5 to 0 eV": 0.51, "−0.3 to 0 eV": 0.32, "0 to 0.3 eV": 0.21, "0 to 1.5 eV": 0.4}, "shares_at_the_fermi_level_percent": {"Zr 4d": 67, "Hf 5d": 20, "Bi 6p": 5, "P 3p": 2, "Bi 6s": 1, "the rest": 5}, "states_at_the_fermi_level_per_eV_per_atom_of_its_element": {"Hf 5d": 0.41, "Zr 4d": 0.45, "Bi 6s": 0.007, "Bi 6p": 0.051, "P 3p": 0.021}}, "structure": {"cell": {"a": 3.86, "c": 13.527}, "sites": [["Hf", "1a", 0, 0, 0], ["Zr", "1a", 0, 0, 0.3017], ["Zr", "1b", "1/3", "2/3", 0.4999], ["Zr", "1b", "1/3", "2/3", 0.8043], ["Bi", "1a", 0, 0, 0.6523], ["Bi", "1b", "1/3", "2/3", 0.1495], ["P", "1c", "2/3", "1/3", 0.4008], ["P", "1c", "2/3", "1/3", 0.9045]], "relaxed_in": "r²SCAN", "starting_structure": "a calculated one from the Open Quantum Materials Database"}, "ground_state": {"method": "r²SCAN", "program": "our DFT code", "energy_above_hull_meV_per_atom": 0, "magnetic_order": "none"}, "notes_on_the_results": {"notes": ["Part of Hf 5d lies far down, among the s bands, which pull its lower mark down to −8.4 eV, so that isn't given as a value.", "Part of Zr 4d lies far down, among the s bands, which pull its lower mark down to −7.3 eV, so that isn't given as a value.", "Within 1.5 eV of the Fermi level the density of states, per eV and atom and averaged over about 0.1 eV, is highest (0.91) at −0.60 eV. It stays above half of that from −1.08 to −0.28 eV. Within 1.5 eV of the Fermi level it is lowest (0.20) at +0.15 eV."]}, "run_times": {"this_property": ["Our DFT code, r²SCAN single point with density of states (8 atoms, 363 k-points, 2,000-point k-mesh for the density of states): 32 s on 16 vCPUs (AMD EPYC)."]}}